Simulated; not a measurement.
{"formula": "Er2CoGa8", "space_group": "P4/mmm", "property": "electric field gradients and quadrupole couplings", "method": {"name": "r²SCAN", "program": "our DFT code", "known_error": "In our tests on 74 crystals, 83 quadrupole couplings of various elements lay typically 10% from the measured ones, and within 25% four times in five, though small ones can be far off."}, "notes": ["The gradients are for atoms at rest. Vzz is the tensor's principal value of largest size. A coupling is the size of eQVzz/h, for the isotope's tabulated quadrupole moment Q (Stone, IAEA, INDC(NDS)-0833, 2021). A site's number counts its element's sites in the structure's order.", "In our tests on five metals of lanthanides with 4f in the core, each relaxed in both codes, our DFT code's and VASP's gradients at atoms other than the lanthanide and Pt differed by up to a quarter, and small ones and their asymmetries by more.", "Any hyperfine field from the 4f moments of Er is left out.", "The remaining notes are on the crystal's structure and ground state.", "Er is calculated as trivalent, with its 4f electrons held in the core, so their moment and levels are left out. Its PAW file is pslibrary's, regenerated with an added f projector that was set by agreement with VASP.", "r²SCAN puts the magnetic metals Cr, Fe and Co too low in energy beside many of their compounds, so one that has been made can seem unstable, most of all where that element is among its competing phases."], "caution": "Some of these results are doubtful; see the notes after them.", "values": {"sites": {"Er": {"Vzz_1e21_V_per_m2": null}, "Co": {"Vzz_1e21_V_per_m2": null}, "Ga1": {"Vzz_1e21_V_per_m2": 7.53, "asymmetry": 0.13, "Vzz_axis": "at right angles to c", "isotope": "69Ga", "quadrupole_coupling_size_MHz": 31.1, "highest_NQR_line_MHz": 15.6}, "Ga2": {"Vzz_1e21_V_per_m2": 6.43, "asymmetry": 0.0, "Vzz_axis": "along c", "isotope": "69Ga", "quadrupole_coupling_size_MHz": 26.6, "highest_NQR_line_MHz": 13.3}, "Ga3": {"Vzz_1e21_V_per_m2": 12.7, "asymmetry": 0.44, "Vzz_axis": "at right angles to c", "isotope": "69Ga", "quadrupole_coupling_size_MHz": 52.4, "highest_NQR_line_MHz": 27.0}}}, "structure": {"cell": {"a": 4.176, "c": 10.925}, "sites": [["Er", "2g", 0, 0, 0.3062], ["Co", "1a", 0, 0, 0], ["Ga", "2e", 0, 0.5, 0.5], ["Ga", "2h", 0.5, 0.5, 0.3028], ["Ga", "4i", 0, 0.5, 0.1165]], "relaxed_in": "r²SCAN", "starting_structure": "a calculated one from the Materials Project"}, "ground_state": {"method": "r²SCAN", "program": "our DFT code", "energy_above_hull_meV_per_atom": 6, "magnetic_order_without_4f_moments": "none"}, "notes_on_the_results": {"notes": ["In 10²¹ V/m², Vzz comes out as −0.49 (asymmetry 0.00) at Er. That isn't given as a value, since the 4f electrons are frozen as a round shell, which leaves out their own gradient.", "In 10²¹ V/m², Vzz comes out as −0.47 (asymmetry 0.00) at Co. That isn't given as a value, since it changes much with the k-points.", "By Löwdin's projections, Ga1's p orbital along the axis of Vzz holds 0.55 electrons, and the two across it 0.71 each on average; Ga2's p orbital along the axis of Vzz holds 0.60 electrons, and the two across it 0.72 each on average; Ga3's p orbital along the axis of Vzz holds 0.53 electrons, and the two across it 0.77 each on average. These counts move charge from anions to cations, so they compare only between sites with like neighbours, and to about 0.03 electron. In our tests such counts followed large changes of a gradient, but not always those of about 10%."]}, "run_times": {"this_property": ["Our DFT code, r²SCAN single point with electric field gradients (11 atoms, 968 k-points): 14 s on 16 vCPUs (AMD EPYC).", "Our DFT code, r²SCAN single point with electric field gradients (11 atoms, 432 k-points): 27 s on 4 vCPUs (AMD EPYC).", "Our DFT code, r²SCAN single point (11 atoms, 432 k-points): 31 s on 4 vCPUs (AMD EPYC).", "Together these used 7.6 vCPU-minutes."]}}